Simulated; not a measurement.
{"formula": "MnPdPtAl", "space_group": "F-43m", "property": "magnetic moments under pressure", "method": {"name": "r²SCAN, from cells of slightly less and more volume with the shape and atoms relaxed, at 0 K", "program": "dft", "known_error": "In our tests of r²SCAN on three strongly magnetic metals, the net moment's fall with pressure was within 12% of the measured one in two of them, but three times too small in YFe₂, and in 29 crystals whose d ln m/d ln V was 1 or more, another meta-GGA found no magnetic order in half, and typically differed by a factor of two in the rest."}, "notes": ["The values leave out spin–orbit coupling.", "The remaining notes are on the crystal's structure and ground state.", "r²SCAN can give a metal moments that are too large, or that the real one lacks, and can choose the wrong order."], "caution": "The crystal's structure or ground state is in some doubt; see the notes after the results.", "structure": {"cell": {"a": 6.159}, "sites": [["Mn", "4a", 0, 0, 0], ["Pd", "4c", 0.25, 0.25, 0.25], ["Pt", "4d", 0.75, 0.75, 0.75], ["Al", "4b", 0.5, 0.5, 0.5]], "relaxed_in": "r²SCAN", "starting_structure": "a calculated one from the Alexandria database"}, "values": {"log_moment_slope_with_log_volume": null, "hydrostatic_bulk_modulus_GPa": null}, "ground_state": {"method": "r²SCAN", "program": "dft", "energy_above_hull_meV_per_atom": 25, "magnetic_order": "antiferromagnetic", "kind_of_order_is_decided_in_this_method": false}, "notes_on_the_results": {"notes": ["Under pressure the cell's shape doesn't follow smoothly, so the numbers that follow may be far off, and don't count as results. With 2% less and more volume (steps of 0.02 in ln V), and the shape and atoms relaxed, in the same magnetic order, the pressure changes by +3.59 and −3.25 GPa, which is a bulk modulus of 171 GPa. The integral of the spin density's size, which is 1.14 μB per atom, changes by −0.71% when squeezed and by +0.68% when stretched, so d ln m/d ln V is 0.35.", "The remaining notes are on the crystal's structure and ground state.", "The magnetic order is undecided, since the lowest states are too close to rank with confidence.", "In its magnetic order, a distortion strains the crystal by up to 2.3%, which is averaged out in the structure that is given."]}, "run_times": {"this_property": ["r²SCAN relaxation in a fixed cell, 7 runs (16 atoms, 392 k-points, spin-polarised, 1 step): 25 to 42 s each on 16 vCPUs (AMD EPYC), summing to 3.9 min."]}}